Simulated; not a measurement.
{"property": "binding energies and charge levels of a defect pair", "host": "zinc-blende BAs", "formula": "BAs", "space_group": "F-43m", "defect": "Be on a site of B next to Si on a site of B", "symbol": "Be_B–Si_B", "method": "The defects' values and the gaps are calculated by DFT, and not measured. The main ones are the hybrid HSE06's, with r²SCAN's beside them where those were obtained. The program is the DFT code, a plane-wave PAW code, at 420 eV, with one mean-value k-point in each supercell. In every functional the cell is held at r²SCAN's lattice, and the host's sites and the distances between them are r²SCAN's. At each charge r²SCAN relaxed many starts in the small cell (sites, bonds made or broken, spins and random moves), and the best of those in the main cell. HSE06 then relaxed the best few at the charges that might be stable, with further starts where a carrier might settle on one atom. In the main cell the lowest states' energies add r²SCAN's change from that k-point to a 2×2×2 mesh. Charged cells have Kumagai and Oba's correction (Phys. Rev. B 89, 195205), by our own code, with the static permittivity. Band edges are the perfect crystal's in the same functional, a hybrid's from a coarse mesh plus r²SCAN's change to a fine one, and they aren't shifted to the measured gap. As a check of the size, r²SCAN's lowest structures were relaxed again in the large cell. There is no spin–orbit coupling, dispersion term or vibrational energy. Each run's spin is collinear and fixed. Open shells with no net spin were tried only on dangling bonds in a covalent crystal, or where some moments had turned over by themselves. Holes on separate anions were mostly tried only with parallel spins, so their net spin is undecided.", "known_error": "Against 60 measured levels of pairs, most of them in Si and none a deep one in an oxide, this method's HSE06 missed by 0.09 eV on average and by at most 0.42, so close levels or spins may be in the wrong order, and 14 of the 60 came out metastable or at or beyond a band's edge. Against 18 measured binding energies HSE06 missed by 0.21 eV on average and by at most 0.74, nearly always binding too strongly. Other functionals' values weren't checked against measurements. Levels in wide-gap oxides and nitrides are probably less sure, since they move with the share of exact exchange. The large cell moved about 95% of r²SCAN's levels and bindings by 0.09 eV or less, though it tends to move a layered host's further. Searching 61 defects again, with three times the random moves, found a lower state in HSE06 for 5 of them, by 0.2 to 0.5 eV, and at 7 of 183 stable charges.", "definitions": "The two parts are nearest neighbours of their kinds of site, and an interstitial lies beside its partner or on an atom beside it. A binding energy is the separate parts' energy less the pair's, so it's positive where they attract. At a fixed charge the parts share it in the cheapest way that their counted states allow, which may leave a hole (h⁺) or an electron (e⁻) to the crystal. At a given Fermi level each has its own stable charge, and electrons come and go at that level. A neutral defect is the lowest of its neutral state and its charged ones with their carriers given to the crystal, at the band's edge or self-trapped. Each charge has the lowest sites, shape and spin that were found for it, so a level may join states on unlike sites. Levels are thermodynamic. Stable charges, structures and unlabelled values are HSE06's. A level at or just beyond an edge is of a localised state, and may lie inside the real gap, above all where HSE06's is too narrow. Another functional's values are for the same charges, from its own valence band, and may lie outside its own gap. They're left out where no such state was obtained in it, or its lowest isn't counted. A state isn't counted if a carrier has over 30% of its weight spread on the far half of the atoms, so shallow, hydrogen-like levels are missing, and such a donor or acceptor shows as charged across the gap. Nor is one in which the host breaks down at an extreme charge, by joining its anions with more holes than the parts bring or by further atoms leaving their sites, though most that have a milder charge's shape do count, as do most pairs with v_O at +2. Such states weren't searched in full. A state's energy is its cell's less the perfect cell's, with its electrons exchanged at the valence band's top and no reservoir for its atoms. Its nearest atoms are in Å from its middle. An atom's moment is the spin in its share of the cell, which can be a neighbour's dangling bond's. A small v is a vacancy.", "notes_with_values_in_HSE06_unless_they_name_another_method": [], "band_gap_eV": {"HSE06": 1.83, "r2SCAN": 1.38}, "binding_energies": {"at_fixed_charge": [{"reaction": "Be_B(-1) + Si_B(+1) → Be_B–Si_B(0)", "binding_eV": {"HSE06": 0.49, "r2SCAN": 0.48, "r2SCAN_in_the_large_cell": 0.48}}], "by_fermi_level_in_HSE06": [{"fermi_level": "the valence band's top", "reaction": "Be_B(-1) + Si_B(+1) → Be_B–Si_B(0)", "binding_eV": {"HSE06": 0.49}}, {"fermi_level": "mid-gap", "reaction": "Be_B(-1) + Si_B(+1) → Be_B–Si_B(0)", "binding_eV": {"HSE06": 0.49}}, {"fermi_level": "the conduction band's bottom", "reaction": "Be_B(-1) + Si_B(+1) → Be_B–Si_B(0)", "binding_eV": {"HSE06": 0.49}}], "between_neutral_defects_in_HSE06": {"binding_eV": {"HSE06": 2.32}, "with_their_carriers_in_the_crystal": ["Be_B(-1)", "Si_B(+1)"]}, "further_apart_in_r2SCAN": {"charge": 0, "about": "Some pairings beyond nearest neighbours, on the nearest pair's kinds of site, each relaxed once at its spin, with no search. A negative energy means that it's bound more strongly.", "pairings": [{"sites_apart_Å": 4.78, "energy_above_the_nearest_pair_eV": {"r2SCAN": 0.15}}]}}, "stable_charges_in_HSE06": [0], "charge_transition_levels": [], "parts_alone": {"Be_B": {"stable_charges_in_HSE06": [-1], "charge_transition_levels": []}, "Si_B": {"stable_charges_in_HSE06": [1], "charge_transition_levels": []}}, "states": [{"method": "HSE06, with r²SCAN's change to the finer mesh in its energy", "charge": 0, "stable_for_fermi_levels_eV": [0.0, 1.83], "net_spin_μB": 0, "structure": "One Be lies on a 4-fold site of B, with 4 As at 2.13 Å. One Si lies on a 4-fold site of B, with 4 As at 2.26 to 2.29 Å. Those two atoms are 3.42 Å apart.", "energy_eV": {"HSE06": -416.115}, "of_which_Kumagai_Oba_correction_eV": 0, "nearest_atoms": ["Be -1.21 0.02 1.21", "Si 1.21 -0.02 -1.21", "As -2.42 -1.24 2.42", "As -0.07 -1.38 0.07", "As 0.07 1.24 2.41", "As -2.41 1.24 -0.07", "As 2.54 -1.31 -2.54", "As -0.10 1.31 -2.52", "As 2.52 1.31 0.10"]}], "search": {"charges_tried": [-2, -1, 0, 1, 2], "r2SCAN_relaxations_in_the_small_cell": 222, "r2SCAN_relaxations_in_the_main_cell": 13, "HSE06_relaxations": 1}, "host_crystal": {"lattice": "relaxed in r²SCAN", "primitive_cell_Å": ["2.3919 -2.3919 0.0000", "-2.3919 0.0000 -2.3919", "2.3919 2.3919 0.0000"], "atoms_Å": ["B 0.0000 0.0000 0.0000", "As 1.1960 -1.1960 -1.1960"], "static_permittivity_in_r2SCAN_xx_yy_zz": [9.4, 9.4, 9.4], "supercells": {"small": {"atoms": 64, "nearest_image_Å": 9.6}, "main": {"atoms": 216, "nearest_image_Å": 14.4, "matrix": [[-3, 0, 3], [-3, 0, -3], [-3, -6, -3]], "k_point": [0.23, -0.23, -0.25]}, "large": {"atoms": 512, "nearest_image_Å": 19.1}}}, "run_times": ["search of many r²SCAN relaxations, four at a time, in the small cell, 9 runs (64 atoms): 381 to 1,100 s each on 16 vCPUs (AMD EPYC).", "r²SCAN relaxation, in the main cell, 15 runs: 4 to 10 s each on one H100.", "HSE06 band edges, in the primitive cell (2 atoms): 8 s on 32 vCPUs (AMD EPYC).", "r²SCAN band edges, in the primitive cell, 2 runs (2 atoms): 6 to 22 s each on 32 vCPUs (AMD EPYC).", "HSE06 relaxation, in the main cell, 2 runs: 8 to 10 s each on one H100.", "r²SCAN single point, in the main cell on 2×2×2 k-points, 7 runs: 6 to 7 s each on one H100.", "r²SCAN single point, in the main cell: 4 s on one H100.", "r²SCAN relaxation, in the large cell, 2 runs: 9 to 11 s each on one H100."]}